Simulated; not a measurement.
{"formula": "Ba5Mg", "space_group": "P4/mmm", "property": "orbital make-up of the electronic states", "method": {"name": "r²SCAN, with Löwdin's projections of the states", "program": "our DFT code", "known_error": "In our tests on 61 crystals, our DFT code and VASP agreed within 0.05 eV on a centre and 1 point on a share nine times in ten, but another choice of orbitals often changes a share by 10 to 60% of itself, and typically moves a centre by 0.1 eV, or by 0.3 for an early metal's d and 0.7 for a metal's p."}, "notes": ["Our DFT code projects the states on free atoms' orbitals, made orthogonal by Löwdin's method, and our own script averages over energy, so counts and shares are approximate.", "A shell's centre is the mean energy of the middle 80% of its filled states, over all its element's atoms, and its marks are the means around their 10% and 90% points. Its count includes its share of the bonds, so a formally empty shell has one too.", "Energies are from the Fermi level, and states are counted down to −17 eV. A shell may have gaps between its marks, so its centre is a mean and needn't be a level. Weight in a distant band can pull a mark far out, and the centre too.", "Densities of states are of both spins, and are converged to about 5%, except beside narrow peaks and in dips. Those at the Fermi level are averaged over about 0.1 eV, so beside a steep edge they take in its tail.", "The rest of the states lies in shells that aren't named, such as most elements' outer s, or in no orbital, as between the atoms. Most metals' empty p shells aren't projected on, so their neighbours' counts and shares take in part of that weight.", "The empty d shell of Ba is projected on for the shares, and not for the counts.", "The d shell of Ba is wide enough to take in part of the neighbours' states, so its weight at the Fermi level can be too high.", "These states are calculated without spin–orbit coupling, which would split Ba 5p."], "caution": "The crystal's structure or ground state is in some doubt; see the notes after the results.", "structure": {"cell": {"a": 4.403, "c": 18.407}, "sites": [["Ba", "1a", 0, 0, 0], ["Ba", "2g", 0, 0, 0.3845], ["Ba", "2h", 0.5, 0.5, 0.1895], ["Mg", "1d", 0.5, 0.5, 0.5]], "relaxed_in": "r²SCAN", "starting_structure": "a calculated one from the Alexandria database"}, "values": {"filled_shells": {"Ba 5p": {"electrons_per_atom": 6.0, "centre_eV": -14.74, "lower_mark_eV": -15.0, "upper_mark_eV": -14.4}}, "states_at_the_fermi_level_per_eV_per_atom": 0.82, "mean_states_per_eV_per_atom_in_ranges_from_the_fermi_level": {"−1.5 to 0 eV": 0.97, "−0.3 to 0 eV": 0.89, "0 to 0.3 eV": 1.16, "0 to 1.5 eV": 1.68}, "shares_at_the_fermi_level_percent": {"Ba 5d": 80, "the rest": 20}, "states_at_the_fermi_level_per_eV_per_atom_of_its_element": {"Ba 5d": 0.79}}, "ground_state": {"method": "r²SCAN", "program": "our DFT code", "energy_above_hull_meV_per_atom": 0, "magnetic_order": "ferrimagnetic", "kind_of_order_is_decided_in_this_method": false}, "notes_on_the_results": {"notes": ["Within 1.5 eV of the Fermi level the density of states, per eV and atom and averaged over about 0.1 eV, is highest (2.00) at +0.85 eV. Within 1.5 eV of the Fermi level it is lowest (0.40) at the lower end of that range.", "The remaining notes are on the crystal's structure and ground state.", "DFT often gives a metal weak moments that the real one lacks, so this one's may not be real."]}, "run_times": {"this_property": ["Our DFT code, r²SCAN single point with density of states, 4 runs (6 atoms, 192 k-points, 900-point k-mesh for the density of states, spin-polarised): 68 s to 3.7 min each on 16 vCPUs (AMD EPYC), summing to 9.5 min.", "Of these, the runs added for the analysis of the shells (methods run: r²SCAN) used 77 vCPU-minutes.", "Of these, the runs added for the analysis of the Fermi level (methods run: r²SCAN) used 75 vCPU-minutes.", "A calculation may also rest on runs that weren't added for it."]}}